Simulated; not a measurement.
{"formula": "Ba2CaUS6", "space_group": "P2_1/c", "property": "electric field gradients and quadrupole couplings", "method": {"name": "r²SCAN+rVV10", "program": "dft", "known_error": "In our tests on 74 crystals, 83 quadrupole couplings of various elements lay typically 10% from the measured ones, and within 25% four times in five, though small ones can be far off."}, "notes": ["The gradients are for atoms at rest. Vzz is the tensor's principal value of largest size. A coupling is the size of eQVzz/h, for the isotope's tabulated quadrupole moment Q (Stone, IAEA, INDC(NDS)-0833, 2021). A site's number counts its element's sites in the structure's order. The gradients are calculated with harder PAW data than usual, which can change the gradients at elements other than U by about a tenth.", "Spin–orbit coupling is left out, which can move the gradients at and beside U. In our tests it moved some heavy elements' by next to nothing, and Bi's in Bi₂Se₃ by over half.", "The remaining notes are on the crystal's structure and ground state.", "The gap in r²SCAN+rVV10 is typically 20 to 30% too narrow, by our tests.", "With spin–orbit coupling a gap in r²SCAN+rVV10 is usually too narrow, so it needn't be nearer the real one than the gap without."], "caution": "Some of these results are doubtful; see the notes after them.", "values": {"sites": {"Ba": {"Vzz_1e21_V_per_m2": -4.34, "asymmetry": 0.38, "isotope": "137Ba", "quadrupole_coupling_size_MHz": 24.8, "highest_NQR_line_MHz": 12.7}, "Ca": {"Vzz_1e21_V_per_m2": 0.45, "asymmetry": 0.69, "isotope": "43Ca", "quadrupole_coupling_size_MHz": 0.439, "highest_NQR_line_MHz": 0.089}, "U": {"Vzz_1e21_V_per_m2": 3.09, "asymmetry": 0.25, "Vzz_axis": "at 73° to its shortest bond (to S)"}, "S1": {"Vzz_1e21_V_per_m2": -1.16, "asymmetry": 0.97, "isotope": "33S", "quadrupole_coupling_size_MHz": 1.94, "highest_NQR_line_MHz": 1.11}, "S2": {"Vzz_1e21_V_per_m2": -1.58, "asymmetry": 0.51, "isotope": "33S", "quadrupole_coupling_size_MHz": 2.65, "highest_NQR_line_MHz": 1.38}, "S3": {"Vzz_1e21_V_per_m2": -0.6, "asymmetry": 0.74, "isotope": "33S", "quadrupole_coupling_size_MHz": 1.01, "highest_NQR_line_MHz": 0.55}}}, "structure": {"cell": {"a": 7.129, "b": 7.433, "c": 12.481, "beta": 124.73}, "sites": [["Ba", "4e", 0.2321, 0.0641, 0.7491], ["Ca", "2a", 0, 0, 0], ["U", "2d", 0.5, 0, 0.5], ["S", "4e", 0.1678, 0.1902, 0.4575], ["S", "4e", 0.268, 0.7133, 0.4554], ["S", "4e", 0.3445, 0.0181, 0.2604]], "relaxed_in": "r²SCAN+rVV10", "starting_structure": "a calculated one from the Alexandria database"}, "ground_state": {"method": "r²SCAN+rVV10", "program": "dft", "energy_above_hull_meV_per_atom": 0, "magnetic_order": "none"}, "notes_on_the_results": {"notes": ["Where the asymmetry is near 1, Vzz's sign and axis say little."]}, "run_times": {"this_property": ["r²SCAN+rVV10 single point with electric field gradients (20 atoms, 72 k-points, 800 eV cutoff): 79 s on 16 vCPUs (Intel Xeon)."]}}